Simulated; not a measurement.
{"material": "Pd₂Sn with Sb on 1 of 8 Sn sites", "family": "alloyed compounds of solder joints and wire bonds", "design": {"compound": "Pd2Sn", "pad_additive": "none", "pad_percent": 50, "solder_additive": "Sb", "solder_percent": 10}, "formula": "Pd16Sn7Sb", "started_from": "a structure of the plain compound from a list of calculated crystals, which a learned potential may have relaxed", "space_group_of_that_start": "Pnma", "method": "r²SCAN, at 0 K, with the cell and atoms relaxed and without spin–orbit coupling", "check_against_measurements": {"summary": "For plain compounds the change of volume passed its check against diffraction, where differences between two missed by 1.6 percentage points (root mean square, 106 crystals), or 2.1 for those of Fe and Co (19). So did an additive's effect on it in alloys without Fe or Co, missing by 0.8 in 10 series. The heat was compared with calorimetry on 52 crystals, and on 11 additions, whose effects it missed by 3.7 kJ for each mole of atoms, against a bar of 2.5, and the energy above rivals is unchecked.", "properties": {"change of volume": {"bar": "missed, with an error in an additive's effect of 1.01 percentage points in alloys with Fe or Co, the only ones that missed, against a bar of 1 and 1.7 for predicting no change", "least_change_taken_as_resolved": "2.2 percentage points"}, "heat of reaction": {"bar": "missed, with an error in a change of 11 kJ for each mole of atoms, against a bar of 8 and 27 for predicting no change", "least_change_taken_as_resolved": "11.1 kJ/mol of atoms"}}}, "warnings": "The compound is in the lowest of the ordered structures that were tried, which isn't always the one that is known, and it may form only when hot or under pressure. Most measured compounds of Cu, Ni, Fe and Co give out more heat than is calculated, so a positive heat needn't mean that one doesn't form. The rivals are the elements and a list of binary compounds, calculated in the same way, with no solid solutions or ternary compounds. Phonons aren't tested.", "volume_change_on_forming_from_the_solid_elements_percent": -12.59, "heat_of_formation_kJ_per_mole_of_atoms": -53.66, "energy_above_its_rivals_kJ_per_mole_of_atoms": 0.65, "rivals_lowest_mixture_by_shares_of_the_atoms": {"Pd2Sb": 0.125, "Pd2Sn": 0.875}, "largest_move_of_an_atom_on_relaxing_angstrom": 0.08, "largest_strain_of_the_cells_shape_percent": 0.7, "passes_the_test_of_stability": true, "test_of_stability": "On relaxing, no atom moves by over 0.6 Å and the cell's shape strains by at most 12%. The crystal also lies at most 5 kJ for each mole of atoms above its rivals, or, if the compound without additives already lies above its own rivals, at most 5 kJ more than that.", "volume_cubic_angstrom_per_atom": 16.873, "density_g_per_cm3": 10.889, "structure_before_relaxing": {"cell_angstrom": [[5.6811, -4.3503, 0.0], [5.6811, 4.3503, 0.0], [-5.6811, 0.0, 8.2125]], "symbols": ["Sb", "Sn", "Sn", "Sn", "Pd", "Pd", "Pd", "Pd", "Pd", "Pd", "Pd", "Pd", "Sn", "Sn", "Sn", "Sn", "Pd", "Pd", "Pd", "Pd", "Pd", "Pd", "Pd", "Pd"], "fractional_positions": [[0.16781, 0.16781, 0.38352], [0.83219, 0.33219, 0.61648], [0.78429, 0.78429, 0.11648], [0.21571, 0.71571, 0.88352], [0.04908, 0.04908, 0.79409], [0.95092, 0.45092, 0.20591], [0.25499, 0.25499, 0.70591], [0.74501, 0.24501, 0.29409], [0.9322, 0.9322, 0.44464], [0.0678, 0.5678, 0.55536], [0.98756, 0.98756, 0.05536], [0.01244, 0.51244, 0.94464], [0.66781, 0.66781, 0.38352], [0.33219, 0.83219, 0.61648], [0.28429, 0.28429, 0.11648], [0.71571, 0.21571, 0.88352], [0.54908, 0.54908, 0.79409], [0.45092, 0.95092, 0.20591], [0.75499, 0.75499, 0.70591], [0.24501, 0.74501, 0.29409], [0.4322, 0.4322, 0.44464], [0.5678, 0.0678, 0.55536], [0.48756, 0.48756, 0.05536], [0.51244, 0.01244, 0.94464]]}, "structure_after_relaxing": {"cell_angstrom": [[5.708, -4.3526, -0.0148], [5.708, 4.3526, -0.0148], [-5.7293, 0.0, 8.1646]], "symbols": ["Sb", "Sn", "Sn", "Sn", "Pd", "Pd", "Pd", "Pd", "Pd", "Pd", "Pd", "Pd", "Sn", "Sn", "Sn", "Sn", "Pd", "Pd", "Pd", "Pd", "Pd", "Pd", "Pd", "Pd"], "fractional_positions": [[0.17459, 0.17459, 0.38696], [0.82768, 0.32726, 0.61434], [0.78159, 0.78159, 0.11235], [0.21445, 0.71683, 0.88714], [0.04554, 0.04554, 0.7936], [0.95711, 0.45412, 0.20629], [0.25032, 0.25032, 0.7034], [0.75279, 0.24623, 0.29541], [0.92865, 0.92865, 0.44086], [0.06675, 0.56724, 0.55904], [0.98988, 0.98988, 0.06007], [0.00931, 0.51095, 0.94179], [0.66914, 0.66914, 0.38631], [0.32726, 0.82768, 0.61434], [0.28769, 0.28769, 0.1119], [0.71683, 0.21445, 0.88714], [0.54431, 0.54431, 0.79216], [0.45412, 0.95711, 0.20629], [0.75154, 0.75154, 0.70706], [0.24623, 0.75279, 0.29541], [0.4333, 0.4333, 0.4401], [0.56724, 0.06675, 0.55904], [0.4927, 0.4927, 0.05721], [0.51095, 0.00931, 0.94179]]}, "additives_sites": "One ordered arrangement, the lowest that the learned potential PET-MAD found on relaxing candidates. It also gave the starting volume.", "unused_percentage": "Where the design's additive is \"none\", nothing is added, and the percentage beside it has no effect.", "run_times": ["search of arrangements with the learned potential PET-MAD (24 atoms): 17 s on 16 vCPUs (Intel Xeon).", "r²SCAN relaxation of the cell, 2 runs (24 atoms): 591 to 708 s each on 16 vCPUs (AMD EPYC).", "r²SCAN bands in the DFT code (24 atoms): 227 s on 16 vCPUs (Intel Xeon)."]}